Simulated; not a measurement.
{"formula": "TiFeIrAl", "space_group": "F-43m", "property": "point defect", "of": {"defect": "Ga on Al's site"}, "method": {"name": "DD-RSH-CAM supercell at one k-point, with the atoms held where r²SCAN left them after a search in PBEsol, and corrected for its size", "program": "VASP 6.6.1, with our DFT code for the band gap and the permittivities, and pydefect 0.10.1 for the correction"}, "notes": ["An electron that might trap itself beside it wasn't sought. Only the nearest neighbours are listed, so longer bonds may be left out.", "The remaining notes are on the crystal's structure and ground state.", "In an intermetallic compound, boride, carbide or silicide of a transition metal, the gap in r²SCAN can be too wide as well as too narrow."], "structure": {"cell": {"a": 5.946}, "sites": [["Ti", "4a", 0, 0, 0], ["Fe", "4c", 0.25, 0.25, 0.25], ["Ir", "4d", 0.75, 0.75, 0.75], ["Al", "4b", 0.5, 0.5, 0.5]], "relaxed_in": "r²SCAN", "starting_structure": "a calculated one from the Open Quantum Materials Database"}, "values": {"host_band_gap_eV": 1.46, "stable_charges": [0], "transition_levels": []}, "ground_state": {"method": "r²SCAN", "program": "our DFT code", "energy_above_hull_meV_per_atom": 0, "magnetic_order": "none"}, "notes_on_the_results": {"notes": ["Charges from +2 to −2 were calculated, in a supercell of 64 atoms whose images lie 10.3 Å apart. There, at one mean-value k-point, away from Γ, VASP relaxed 14 defect structures with PBEsol, and then, with r²SCAN, the best at each charge that the defect held. A relaxation stops, often at its first step in the second functional, once it is predicted to gain under 4 meV more in the first or 8 meV in the second, and that gain is counted. One that runs out of steps may have up to 50 meV left. The size correction (after Kumagai and Oba) uses a static permittivity of 45.", "VASP then ran DD-RSH-CAM on one of the defect's structures and on the perfect cell, with the atoms held. Those are the states that were stable in r²SCAN or might become so, and the hybrid hasn't tested any other charge. The valence-band top is the perfect cell's highest level, moved by r²SCAN's step from its k-point to the true top, and the gap of 1.5 eV is DD-RSH-CAM's by our DFT code. These values leave out spin–orbit coupling, which narrows the ground state's gap by 0.02 eV. DD-RSH-CAM's share of exact exchange falls from 100% at short range to 4% at long range, which is the inverse of the crystal's electronic permittivity, and is half way between at 0.3 Å. Where a band edge is made of d levels whose shell isn't full, DD-RSH-CAM's gap can be far too wide: by 1 to 3 eV in the monoxides from MnO to NiO (Liu et al., 2020, J. Phys.: Condens. Matter 32, 015502). In our tests it is 0.7 eV too wide in TiO₂, whose shell is empty, and in LiCoO₂, whose cobalt has no moment, it is 6.5 eV where HSE06 gives 4.2.", "The defect is neutral at every Fermi level, with no level found in the gap. No positive state was found to be stable in the gap. No negative state was found to be stable in the gap.", "Counting from the valence-band top, the study from r²SCAN's energies, in HSE06's gap of 1.6 eV, has no level in the gap.", "At a charge of 0, it has 4 Fe at 2.58 Å, 4 Ir at 2.59 Å and 6 Ti at 2.97 Å, where Al had 4 Fe at 2.57 Å, 4 Ir at 2.57 Å and 6 Ti at 2.97 Å."], "on_the_method": {"known_error": "This sort of defect wasn't checked systematically, but donors' levels deeper than 0.1 eV were 0.4 eV from measured ones on average, and anion vacancies' 0.2 eV."}}, "run_times": {"this_property": ["Our DFT code, r²SCAN DFPT permittivity and Born charges with their ground state (4 atoms, 9×9×9 k-mesh, 14×14×14 k-mesh for the density and further k-points of its own for the field's response): 38 s on 4 vCPUs (AMD EPYC).", "Our DFT code, RPA@r²SCAN dielectric matrix at one q-point with its ground state (4 atoms, 2×2×2 k-mesh, 472 empty bands, 150 eV screening cutoff): 7 s on 4 vCPUs (Intel Xeon).", "Our DFT code, DD-RSH-CAM single point (4 atoms, 7×7×7 k-mesh): 38 s on 16 vCPUs (Intel Xeon).", "Our DFT code, DD-RSH-CAM's screened stand-in single point with band energies (4 atoms, 7×7×7 k-mesh, bands at 1 k-point): 40 s on 16 vCPUs (Intel Xeon).", "Our DFT code, r²SCAN single point (4 atoms, 6×6×6 k-mesh): 3 s on 4 vCPUs (AMD EPYC).", "Our DFT code, HSE06 single point with band energies (4 atoms, 7×7×7 k-mesh, bands at 1 k-point): 18 s on 16 vCPUs (Intel Xeon).", "Our DFT code, r²SCAN single point with band energies (4 atoms, 7×7×7 k-mesh, bands at 4 k-points): 3 s on 4 vCPUs (AMD EPYC).", "Our DFT code, r²SCAN DFPT Γ-point phonons, permittivity and Born charges with their ground state (4 atoms, 9×9×9 k-mesh, 14×14×14 k-mesh for the density and further k-points of its own for the field's response): 46 s on 4 vCPUs (AMD EPYC).", "pydefect, finite-size charge corrections, 12 runs: 1 to 2 s each on 4 vCPUs (AMD EPYC), summing to 22 s.", "Its runs, timed or not, include those on the perfect crystal, and the semilocal search for the defect's structures."]}}